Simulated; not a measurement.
{"formula": "K3ZnNi2F9", "space_group": "P4/mmm", "property": "Bader charges", "method": {"name": "r²SCAN+U (U = 2.4 eV on Ni), with Bader's analysis of the density", "program": "our DFT code", "known_error": "In our tests on over 100 crystals, our DFT code's and VASP's mean charges of an element differed by 0.01 e in the median, and by about 0.3 e at most, in perchlorates, where our DFT code's match a calculation with all the electrons."}, "notes": ["A Bader charge is not an oxidation state: in a salt it's usually smaller, and in an alloy it also counts how the atoms share the space.", "Our own script averages the atoms' charges, and gives any maximum of the density on a bond between two like atoms of a non-metal or metalloid to those atoms.", "The remaining notes are on the crystal's structure and ground state.", "In our tests on five chlorides and bromides, the gap in r²SCAN with a U was up to 1.5 eV too narrow. We have tested no fluoride, whose gap may be several eV too narrow.", "r²SCAN+U can choose the wrong magnetic order, or give one to a crystal that really has none."], "structure": {"cell": {"a": 4.024, "c": 12.082}, "sites": [["K", "1a", 0, 0, 0], ["K", "2g", 0, 0, 0.3315], ["Zn", "1d", 0.5, 0.5, 0.5], ["Ni", "2h", 0.5, 0.5, 0.1661], ["F", "1c", 0.5, 0.5, 0], ["F", "2e", 0, 0.5, 0.5], ["F", "2h", 0.5, 0.5, 0.3317], ["F", "4i", 0, 0.5, 0.1661]], "relaxed_in": "r²SCAN+U (U = 2.4 eV on Ni)", "starting_structure": "a calculated one, made by putting other elements into a structure from the Materials Project or the Crystallography Open Database and relaxing it with the learned potential PET-OMat"}, "values": {"mean_charges_e": {"K": 0.9, "Zn": 1.52, "Ni": 1.49, "F": -0.8}, "mean_basin_volumes_Å3": {"K": 17.3, "Zn": 8.2, "Ni": 8.6, "F": 13.1}}, "ground_state": {"method": "r²SCAN+U", "program": "our DFT code", "energy_above_hull_meV_per_atom": 1, "magnetic_order": "antiferromagnetic"}, "run_times": {"this_property": ["Our DFT code, r²SCAN+U single point with Bader charges (30 atoms, 100 k-points, spin-polarised): 68 s on 16 vCPUs (Intel Xeon)."]}}